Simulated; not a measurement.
{"formula": "V3Mo2Mn", "space_group": "Cmmm", "property": "electric field gradients and quadrupole couplings", "method": {"name": "r²SCAN", "program": "dft", "known_error": "In our tests on 74 crystals, none a known magnet or with a U, 83 quadrupole couplings lay typically 10% from the measured ones, but small ones can be far off, and in four salts with nearly degenerate d orbitals Fe's Mössbauer splittings were mostly 1.6 to 3 times too large."}, "notes": ["The gradients are for atoms at rest. Vzz is the tensor's principal value of largest size. A coupling is the size of eQVzz/h, for the isotope's tabulated quadrupole moment Q (Stone, IAEA, INDC(NDS)-0833, 2021). A site's number counts its element's sites in the structure's order.", "The gradients are those of the magnetic state, whose order, uneven filling of the orbitals or slight distortion can give a site a gradient or an asymmetry that the structure's symmetry forbids. Where it makes a site's atoms differ, the largest is given. An NQR line leaves out the hyperfine field of that order, which would split it.", "The remaining notes are on the crystal's structure and ground state.", "r²SCAN can give a metal moments that are too large, or that the real one lacks, and can choose the wrong order."], "caution": "Some of these results are doubtful; see the notes after them.", "structure": {"cell": {"a": 4.277, "b": 12.84, "c": 6.087}, "sites": [["V", "4k", 0, 0, 0.2504], ["V", "8n", 0, 0.3327, 0.2512], ["Mo", "2b", 0.5, 0, 0], ["Mo", "2c", 0.5, 0, 0.5], ["Mo", "4i", 0, 0.1669, 0], ["Mn", "4j", 0, 0.1696, 0.5]], "relaxed_in": "r²SCAN", "starting_structure": "a calculated one from the Alexandria database"}, "values": {"sites": {"V1": {"Vzz_1e21_V_per_m2": 0.46, "asymmetry": 0.93, "Vzz_axis": "along b", "isotope": "51V", "quadrupole_coupling_size_MHz": 0.584, "highest_NQR_line_MHz": 0.113}, "V2": {"Vzz_1e21_V_per_m2": -0.29, "asymmetry": 0.94, "Vzz_axis": "along its bonds to Mn and Mo", "isotope": "51V", "quadrupole_coupling_size_MHz": 0.367, "highest_NQR_line_MHz": 0.071}, "Mo1": {"Vzz_1e21_V_per_m2": -0.64, "asymmetry": 0.26, "isotope": "95Mo", "quadrupole_coupling_size_MHz": 0.343, "highest_NQR_line_MHz": 0.101}, "Mo2": {"Vzz_1e21_V_per_m2": -5.28, "asymmetry": 0.1, "isotope": "95Mo", "quadrupole_coupling_size_MHz": 2.81, "highest_NQR_line_MHz": 0.841}, "Mo3": {"Vzz_1e21_V_per_m2": 5.08, "asymmetry": 0.12, "isotope": "95Mo", "quadrupole_coupling_size_MHz": 2.7, "highest_NQR_line_MHz": 0.808}, "Mn": {"Vzz_1e21_V_per_m2": -0.99, "asymmetry": 0.0, "isotope": "55Mn", "quadrupole_coupling_size_MHz": 7.89, "highest_NQR_line_MHz": 2.37}}}, "ground_state": {"method": "r²SCAN", "program": "dft", "energy_above_hull_meV_per_atom": 43, "magnetic_order": "antiferromagnetic"}, "notes_on_the_results": {"notes": ["At V1, a coarser mesh of k-points changes the gradient by 8%.", "At V2, a coarser mesh of k-points changes the gradient by 11%.", "By Löwdin's projections, V1's d orbitals hold 3.92 electrons, and dxy + dx²−y² − (dxz + dyz)/2 − dz² is +0.05, with z along the axis of Vzz; V2's d orbitals hold 3.92 electrons, and dxy + dx²−y² − (dxz + dyz)/2 − dz² is −0.01, with z along the axis of Vzz. These counts move charge from anions to cations, so they compare only between sites with like neighbours, and to about 0.03 electron. A positive imbalance makes Vzz more positive, but uneven p orbitals, which aren't counted, often outweigh it.", "At Mo1, Mo2, Mo3 and Mn, a coarser mesh of k-points may change the gradient by up to a quarter, or by 0.04 × 10²¹ V/m² where it is small.", "Where the asymmetry is near 1, Vzz's sign and axis say little."]}, "run_times": {"this_property": ["r²SCAN single point with electric field gradients, 2 runs (24 atoms, spin-polarised): 81 s (288 k-points) and 1.8 min (576 k-points) on 16 vCPUs (AMD EPYC).", "r²SCAN single point (24 atoms, 288 k-points, spin-polarised): 82 s on 16 vCPUs (AMD EPYC).", "Together these used 72 vCPU-minutes."]}}